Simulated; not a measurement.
{"formula": "Ba3Tb2P4S16", "space_group": "Pbcn", "property": "relaxed structure and ground state", "method": {"name": "revPBE+D3", "program": "our DFT code", "in_general": "The crystal is relaxed with density functional theory in our DFT code, a plane-wave PAW code, using revPBE+D3, with spin. That is revPBE, a GGA functional, with the D3(BJ) correction for dispersion forces. DFT starts from a learned potential's guess (PET-MAD or PET-OMat) where that lies near the starting structure, and from the starting structure too where the guess goes far. A few collinear magnetic orders are tried wherever a moment survives, and the relaxation keeps the starting symmetry unless such an order lowers it. All this is at 0 K, for perfectly ordered crystals, without zero-point energy, spin–orbit coupling or a Hubbard U.", "caveats": ["Holding 4f in the core can leave false steps in formation energy against La and Lu, which keep it in the valence. We haven't measured them in revPBE+D3. A frozen 4f shell overstates the lanthanides' contraction. In our r²SCAN tests against measured cells, insulators' volumes were typically 2% too large with Pr or Nd and 1 to 2% too small with Dy to Tm, against 0.5% too large with Y, La or Lu.", "Our PAW files hold the 4f electrons of Tb in the core, as those of a trivalent ion, so its 4f moments and levels are left out unless a method treats that shell by name."]}, "notes": ["Tb is calculated as trivalent, with its 4f electrons held in the core, so their moment and levels are left out. Its PAW file is pslibrary's, regenerated by Quantum ESPRESSO 7.5's atomic code with an added f projector that was set by agreement with VASP.", "Holding 4f in the core can leave false steps in formation energy against La and Lu, which keep it in the valence. We haven't measured them in revPBE+D3. A frozen 4f shell overstates the lanthanides' contraction. In our r²SCAN tests against measured cells, insulators' volumes were typically 2% too large with Pr or Nd and 1 to 2% too small with Dy to Tm, against 0.5% too large with Y, La or Lu."], "values": {"volume_Å3_per_atom": 23.9, "density_g_per_cm3": 3.8, "formation_energy_eV_per_atom": -1.268, "band_gap_eV": 2.32, "least_direct_gap_eV": 2.32, "magnetic_order_without_4f_moments": "none"}, "structure": {"cell": {"a": 18.859, "b": 10.151, "c": 12.484}, "sites": [["Ba", "4c", 0, 0.1195, 0.25], ["Ba", "8d", 0.2284, 0.2148, 0.6163], ["Tb", "8d", 0.0742, 0.3703, 0.8881], ["P", "8d", 0.1031, 0.495, 0.1399], ["P", "8d", 0.1306, 0.0561, 0.9545], ["S", "8d", 0.0143, 0.3861, 0.0999], ["S", "8d", 0.0296, 0.116, 0.9166], ["S", "8d", 0.0693, 0.3152, 0.6682], ["S", "8d", 0.1462, 0.0653, 0.119], ["S", "8d", 0.1497, 0.1267, 0.3972], ["S", "8d", 0.1534, 0.4321, 0.2725], ["S", "8d", 0.1712, 0.4948, 0.5136], ["S", "8d", 0.1942, 0.2032, 0.8884]], "relaxed_in": "revPBE+D3", "starting_structure": "a measured one from the Crystallography Open Database", "before_relaxation": {"space_group": "Pbcn", "cell": {"a": 19.113, "b": 10.261, "c": 12.616}, "sites": [["Ba", "4c", 0, 0.1196, 0.25], ["Ba", "8d", 0.2278, 0.2111, 0.6112], ["Tb", "8d", 0.0736, 0.3715, 0.887], ["P", "8d", 0.1027, 0.4954, 0.1397], ["P", "8d", 0.1312, 0.0609, 0.9514], ["S", "8d", 0.0163, 0.3868, 0.1001], ["S", "8d", 0.0316, 0.1175, 0.9142], ["S", "8d", 0.0695, 0.3189, 0.6675], ["S", "8d", 0.1469, 0.0689, 0.1127], ["S", "8d", 0.1503, 0.1181, 0.3945], ["S", "8d", 0.1528, 0.4327, 0.2698], ["S", "8d", 0.1684, 0.4938, 0.5139], ["S", "8d", 0.1929, 0.2058, 0.8854]]}}, "measured": ["The calculation began from the structure of COD 4000674 (Klawitter et al., Chemistry of Materials, 2005, doi:10.1021/cm051860n)."], "notes_on_the_results": {"notes": ["Relaxed Ba₃Tb₂P₄S₁₆: space group Pbcn, 100 atoms in the primitive cell, 23.90 Å³ per atom, 3.80 g/cm³", "Neighbours: Ba1 has 8 S at 3.22 to 3.37 Å [distorted BaS₈ cube]. Ba2 has 9 S at 3.20 to 3.46 Å. Tb has 8 S at 2.74 to 2.99 Å. P1 and P2 have 4 S at 2.01 to 2.09 Å. S1 and S3 have 1 P at 2.06 to 2.07 Å, 2 Tb at 2.80 to 2.99 Å and 1 Ba at 3.24 to 3.30 Å. S2 and S6 have 1 P at 2.01 to 2.06 Å, 1 Tb at 2.74 to 2.89 Å and 1 Ba at 3.22 to 3.32 Å. S4 has 1 P at 2.08 Å and 3 Ba (1 at 3.24 and 2 at 3.25 Å). S5 has 1 P at 2.02 Å and 2 Ba at 3.24 and 3.37 Å. S7 and S8 have 1 P at 2.04 to 2.09 Å, 1 Tb at 2.77 to 2.83 Å and 2 Ba at 3.20 to 3.46 Å. The shortest Ba–P distance is 3.79 Å.", "Formation energy: −1.268 eV per atom, from bcc Ba (space group Im-3m), hcp Tb (space group P6_3/mmc), black P (space group Cmce; measured enthalpies usually start from red P or else from white P, which lies higher) and orthorhombic S₈ (space group Fddd).", "Magnetism: no moments survive from a start with parallel spins. Tb's 4f moment is left out, since its 4f electrons are held in the core.", "Band gap (revPBE+D3): 2.32 eV, direct, at a point near k = (0, 0, 0.17). The conduction bands are as low at a point near k = (0.08, 0.17, 0.19), to within 0.01 eV. Here k is in the reciprocal axes of the conventional cell."]}, "run_times": {"this_calculation": ["The learned potential PET-OMat, first guess at the structure, which DFT may not use (100 atoms): 12 s on 4 vCPUs (Intel Xeon).", "Our DFT code, revPBE+D3 single point, 2 runs (100 atoms): 62 s (16 k-points) and 2.4 min (4 k-points, spin-polarised) on 16 vCPUs.", "Our DFT code, revPBE+D3 relaxation (100 atoms, 4 k-points, 9 steps): 13 min on 16 vCPUs (Intel Xeon).", "Our DFT code, revPBE+D3 single point with band energies, 2 runs (100 atoms, 4 k-points): 3.8 min (bands at 20 k-points) and 8.7 min (bands at 37 k-points) on 16 vCPUs.", "s-dftd3, D3 dispersion energies at several volumes (100 atoms): 2 s on 4 vCPUs (AMD EPYC).", "Together these used 7.6 vCPU-hours."]}}